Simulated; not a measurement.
{"formula": "Ba2AuS3", "space_group": "Immm", "property": "relaxed structure and formation energy", "method": {"name": "r²SCAN+rVV10", "program": "dft"}, "notes": ["A learned potential took the relaxation's first steps, and DFT finished it. No distortion of lower symmetry was looked for, except any that an order of spins or orbitals brings, so the crystal may be unstable against one.", "The values with spin–orbit coupling rest on a further run, with no atom moved. All the others leave it out.", "The hull is built from a list of measured and predicted phases of these elements, in the same method. Most of those were relaxed by a learned potential and then loosely by DFT, which in a few left the potential's cell as it was.", "In our tests the cohesive energies of 22 transition metals missed by 0.4 eV per atom on average, and a compound carries its elements' errors in proportion.", "The states at the Fermi level are averaged over about 0.1 eV.", "A label such as S1 counts that element's sites, in the structure's order.", "The formation energy is relative to bcc Ba, fcc Au and orthorhombic S₈.", "Our list of phases has no other structure of this formula, so none was compared."], "structure": {"cell": {"a": 4.267, "b": 5.01, "c": 15.538}, "sites": [["Ba", "4i", 0, 0, 0.3554], ["Au", "2a", 0, 0, 0], ["S", "2d", 0.5, 0, 0.5], ["S", "4i", 0, 0, 0.1548]], "relaxed_in": "r²SCAN+rVV10", "before_relaxation": {"source": "a guess, made by putting other elements into another crystal's structure, and relaxing or resizing it with learned potentials", "space_group": "Immm", "cell": {"a": 4.314, "b": 5.021, "c": 15.604}, "sites": [["Ba", "4i", 0, 0, 0.3552], ["Au", "2a", 0, 0, 0], ["S", "2d", 0.5, 0, 0.5], ["S", "4i", 0, 0, 0.1549]]}}, "values": {"formation_energy_eV_per_atom": -1.686, "energy_above_hull_meV_per_atom": 0, "cohesive_energy_eV_per_atom": 4.6, "band_gap_eV": 0.0, "states_at_fermi_level_per_eV_per_atom": 0.07, "unenhanced_sommerfeld_coefficient_mJ_per_K2_per_mol_of_atoms": 0.17, "density_g_per_cm3": 5.68, "volume_Å3_per_atom": 27.68, "magnetic_order": "none", "formation_energy_with_spin_orbit_eV_per_atom": -1.688, "band_gap_with_spin_orbit_eV": 0.0, "states_at_fermi_level_with_spin_orbit_per_eV_per_atom": 0.07, "dimensions_of_bonding": 3, "is_polar": false, "nearest_neighbours_Å": {"Au–S": 2.41, "Ba–S": 3.1}, "neighbours": {"Ba": "7 S (2 at 3.10, 1 at 3.12 and 4 at 3.29 Å)", "Au": "4 S (2 at 2.41 and 2 at 2.51 Å) [AuS₄ square]", "S1": "2 Au at 2.51 Å (180° apart) and 4 Ba at 3.10 Å", "S2": "1 Au at 2.41 Å and 5 Ba (1 at 3.12 and 4 at 3.29 Å)"}, "shortest_distances_of_other_pairs_Å": {"Ba–Au": 3.98}, "lowest_mixture_of_other_formulas": [{"formula": "BaS", "space_group": "Fm-3m", "share_of_atoms": 0.417, "formation_energy_eV_per_atom": -2.448, "structure_is_from": "the Materials Project"}, {"formula": "BaAu2S2", "space_group": "I4_1/amd", "share_of_atoms": 0.417, "formation_energy_eV_per_atom": -1.066}, {"formula": "BaS3", "space_group": "P-42_1m", "share_of_atoms": 0.167, "formation_energy_eV_per_atom": -1.321, "structure_is_from": "the Materials Project"}], "energy_above_that_mixture_meV_per_atom": -1}, "notes_on_the_results": {"notes": ["Through its 7 S, Ba shares faces with 2 Ba, edges with 7 Ba and 4 Au, and corners with 6 Ba and 1 Au. Through its 4 S, Au shares edges with 8 Ba, and corners with 2 Ba and 2 Au (Au–S–Au 180°).", "The relaxed crystal is itself among the listed phases, one built by analogy with a form of Ba₂CuO₃.", "No lower state came from starting with parallel spins."], "on_the_method": {"known_error": "On compounds with a large volume per atom in our tests, it missed measured formation enthalpies by 0.06 eV per atom and volumes by 1.7% on average. Its competing phases and elements may have used any of our builds. Put on one zero, their energies agreed within 0.13 meV per atom in nine of ten, but about one magnetic run in fifty ended in another state."}}, "run_times": {"relaxation_and_ground_state": ["The learned potential PET-MAD, first guess at the structure, which DFT may not use (6 atoms): 12 s on 4 vCPUs (AMD EPYC).", "r²SCAN+rVV10 single point, 5 runs (6 atoms): from 11 s (64 k-points, spin-polarised) to 25 s (576 k-points) on 4 vCPUs (AMD EPYC), summing to 81 s.", "r²SCAN+rVV10 relaxation (6 atoms, 240 k-points, 5 steps): 8 s on 16 vCPUs (AMD EPYC).", "r²SCAN+rVV10 single point with band energies (6 atoms, 288 k-points, bands at 249 k-points): 10 s on 16 vCPUs (AMD EPYC).", "r²SCAN+rVV10 single point with density of states (6 atoms, 144 k-points, 1,152-point k-mesh for the density of states): 8 s on 16 vCPUs (AMD EPYC).", "r²SCAN+rVV10+SOC single point with density of states (6 atoms, 144 k-points, 1,152-point k-mesh for the density of states): 19 s on 16 vCPUs (AMD EPYC).", "Together these used 18 vCPU-minutes."]}}